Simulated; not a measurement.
{"formula": "Mg14GaSn", "space_group": "P4/mmm", "property": "optical response and colour of a metal", "method": {"name": "r²SCAN", "program": "dft", "known_error": "In our tests on 21 metals, its reflectance near 633 nm missed the measured one by 4 percentage points in the median, but by 19 to 28 in copper, TiN and AuAl₂, and in an earlier test by 38 in VN."}, "notes": ["The spectrum is that of independent particles, without local fields or spin–orbit coupling. The free electrons' damping isn't calculated, but taken as 0.1 eV. The transitions between bands are smeared by 0.1 eV, and their lifetimes, which would smooth peaks and dips, are left out.", "A reflectance is a flat surface's at normal incidence, and the colour is that of its mirror reflection in daylight. They and ε are means over polarisations. The film is free-standing and has that mean ε, and the sunlight is AM1.5G. The sphere is far smaller than the wavelength, and a value for a range is a mean over photon energy.", "The lowest plasmon is taken as the first energy at which ε₁ rises through zero with an ε₂ under 2, or under 5 if that zero is sharp. The strongest peak of energy loss can lie far higher. Over 8 eV ε₁ often grazes zero, so the plasmon can be many eV wide, and another zero could have counted. Its energy hasn't been tested against measurement."], "values": {"unscreened_plasma_energy_of_free_electrons_eV": 6.72, "least_unscreened_plasma_energy_over_polarisations_eV": 6.63, "polarisation_of_plasmon_and_onset": "none, as they are those of the mean ε", "lowest_plasmon_eV": 11.59, "interband_onset_eV": null, "reflectance_percent": {"450 nm": 85, "550 nm": 84, "633 nm": 85, "650 nm": 85}, "permittivity_at_633_nm": {"ε1": -29, "ε2": 15}, "interband_ε2": {"0.5 eV": 104, "0.75 eV": 83, "1 eV": 58, "1.25 eV": 40, "1.5 eV": 29, "2 eV": 14, "3 eV": 4.7, "5 eV": 0.93}, "plasmonic_quality_−ε1/ε2_at_633_nm": 1.9, "colour_CIELAB": {"L*": 94, "a*": 0, "b*": 0, "C*": 0}, "sunlight_absorbed_by_an_opaque_piece_percent": 14, "daylight_through_a_10_nm_film_percent": 20, "width_of_hyperbolic_range_eV": 0.0, "absorption_of_a_small_sphere_in_water_um2_per_um3": {"400 to 700 nm": 6.7, "700 to 1350 nm": 1.6}, "mean_interband_ε2_from_800_to_2500_nm": 61}, "structure": {"cell": {"a": 6.262, "c": 8.963}, "sites": [["Mg", "1a", 0, 0, 0], ["Mg", "1c", 0.5, 0.5, 0], ["Mg", "2e", 0, 0.5, 0.5], ["Mg", "2f", 0, 0.5, 0], ["Mg", "8r", 0.2466, 0.2466, 0.2572], ["Ga", "1b", 0, 0, 0.5], ["Sn", "1d", 0.5, 0.5, 0.5]], "relaxed_in": "r²SCAN", "starting_structure": "a calculated one from the Alexandria database"}, "ground_state": {"method": "r²SCAN", "program": "dft", "energy_above_hull_meV_per_atom": 44, "magnetic_order": "none"}, "notes_on_the_results": {"notes": ["The free electrons' plasma energy is 6.72 eV (6.6 across c and 6.9 along c). With the transitions between bands, the lowest plasmon lies at 11.59 eV, where the mean ε₁ rises through zero and ε₂, with the free electrons' part, is 0.07.", "The mean ε₂ of the transitions between bands is already over 1 at 0.3 eV, the lowest energy that is looked at, so no onset is given. A clear window, in which it stays under 1 just above the plasmon, is looked for only where the plasmon lies under 5 eV.", "The absorption of a small sphere of it in water has no strong, clear peak between 0.5 and 5 eV, but rises to 229 μm² per μm³ by 5 eV. The sphere's plasmon needs ε₁ near −3.5 and a small ε₂."]}, "run_times": {"this_property": ["r²SCAN single point with independent-particle optics (16 atoms, 245 k-points, 186 bands, k·p interpolation between the k-points): 2.2 min on 4 vCPUs (AMD EPYC)."]}}